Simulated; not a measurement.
{"formula": "Pb4Zr3TiO12", "space_group": "P1", "property": "point defect", "of": {"defect": "Nb on Zr's site", "site": ["Zr", "1a", 0.1369, 0.6946, 0.3721]}, "method": {"name": "HSE06 supercell at one k-point, with the atoms held where r²SCAN left them after a search in PBEsol, and corrected for its size", "program": "VASP 6.6.1, with our DFT code for the band gap and the permittivities, and pydefect 0.10.1 for the correction", "known_error": "Twenty donors' levels were 0.13 eV from measured ones on average, but the eight deeper than 0.1 eV were 0.3 off and the worst 1.2."}, "notes": ["Where Nb has a partly filled d or f shell, its levels are less sure, since its structures and spins come from semilocal functionals, and a hybrid too can misplace such a shell.", "Each charge's spin was chosen at a k-point that splits degenerate levels, and in PBEsol unless another came close there, so a higher one may be the true one. Only the nearest neighbours are listed, so longer bonds may be left out.", "In such a compound of Pb and Ti, HSE06's gap may be too wide as well as too narrow, and the levels' depths err with it.", "The remaining notes are on the crystal's structure and ground state.", "In a wide-gap oxide of Ti, V, Nb, Ta, Mo or W, the gap in r²SCAN is typically 0 to 15% below the measured edge of absorption, by our tests.", "With spin–orbit coupling a gap in r²SCAN is usually too narrow, so it needn't be nearer the real one than the gap without."], "caution": "Some of these results are doubtful; see the notes after them.", "structure": {"cell": {"a": 5.81, "b": 5.876, "c": 10.075, "alpha": 73.4, "beta": 90.15, "gamma": 60.12}, "sites": [["Pb", "1a", 0, 0, 0], ["Pb", "1a", 0.2376, 0.5019, 0.7444], ["Pb", "1a", 0.4798, 0.0087, 0.476], ["Pb", "1a", 0.7277, 0.5178, 0.2364], ["Zr", "1a", 0.1369, 0.6946, 0.3721], ["Zr", "1a", 0.6442, 0.6903, 0.8777], ["Zr", "1a", 0.892, 0.1885, 0.6255], ["Ti", "1a", 0.3901, 0.1994, 0.1219], ["O", "1a", 0.0122, 0.8871, 0.5159], ["O", "1a", 0.0321, 0.3847, 0.0228], ["O", "1a", 0.0361, 0.3901, 0.4848], ["O", "1a", 0.2971, 0.8864, 0.7402], ["O", "1a", 0.3059, 0.9024, 0.2602], ["O", "1a", 0.3111, 0.3876, 0.2541], ["O", "1a", 0.5038, 0.9061, 0.0148], ["O", "1a", 0.5144, 0.39, 0.5116], ["O", "1a", 0.5263, 0.3901, -0.0004], ["O", "1a", 0.7748, 0.9036, 0.2382], ["O", "1a", 0.8227, 0.8853, 0.7706], ["O", "1a", 0.82, 0.3858, 0.7708]], "relaxed_in": "r²SCAN", "starting_structure": "a calculated one from the Materials Project"}, "values": {"host_band_gap_eV": 3.97, "stable_charges": null, "transition_levels": [{"charges": "+1/0", "above_valence_band_eV": null, "below_conduction_band_eV": null}, {"charges": "0/-1", "above_valence_band_eV": null, "below_conduction_band_eV": null}]}, "ground_state": {"method": "r²SCAN", "program": "our DFT code", "energy_above_hull_meV_per_atom": 35, "magnetic_order": "none"}, "notes_on_the_results": {"notes": ["Charges from +1 to −1 were calculated, in a supercell of 60 atoms whose images lie 10.1 Å apart. There, at one mean-value k-point, away from Γ, VASP relaxed 14 defect structures with PBEsol, and then, with r²SCAN, the best at each charge that the defect held. A relaxation stops, often at its first step in the second functional, once it is predicted to gain under 4 meV more in the first or 8 meV in the second, and that gain is counted. One that runs out of steps may have up to 50 meV left. The size correction (after Kumagai and Oba) uses a static permittivity of 36 to 136 by axis. Of three sites it is on the one that is lowest at a charge of +1, by 0.04 and 0.05 eV in PBEsol. Its other charges were started only there, and on another site its levels may differ.", "VASP then ran HSE06 on four of the defect's structures and on the perfect cell, with the atoms held. Those are the states that were stable in r²SCAN or might become so, with any other spin that lay lowest in PBEsol but that neither of the two could hold, and the hybrid hasn't tested any other charge. The valence-band top is the perfect cell's highest level, moved by r²SCAN's step from its k-point to the true top, and the gap of 4.0 eV is HSE06's by our DFT code. These values leave out spin–orbit coupling, which narrows the ground state's gap by 0.10 eV.", "The study in r²SCAN has these doubts. An electron traps itself beside it by 0.67 eV, and in the perfect crystal by 0.60 eV, so the defect hardly binds it, and the energy and levels at a charge of 0 aren't counted. The hybrid ran only on its structures, so a level beside a charge of 0 isn't settled here either.", "As the Fermi level rises through the gap, the defect's charge seems to go from +1 to 0, then −1. (+1/0) isn't settled, and came out 3.28 eV above the valence-band top and 0.69 eV below the conduction-band bottom. (0/−1) isn't settled, and came out 3.75 eV above the valence-band top and 0.22 eV below the conduction-band bottom.", "Counting from the valence-band top, the study from r²SCAN's energies, in the same gap, has (+1/0) at 3.30 eV; (0/−1) unsettled at 3.51 eV. That study's energy at a charge of 0 isn't plain r²SCAN's, whose self-interaction tends to spread a carrier. The trapped electron's energy is taken from its orbital, as calculated in the same structure without that carrier. Not all of that study's levels are settled.", "At a charge of +1, it has 6 O at 1.90 to 2.26 Å, where Zr had 6 O at 2.01 to 2.26 Å. At a charge of 0, with one unpaired electron and 87% of the atoms' spin on one Ti, it has 6 O at 1.91 to 2.22 Å, where Zr had 6 O at 2.01 to 2.26 Å. At a charge of −1, with two unpaired electrons and 78% of the atoms' spin on one Nb and two Ti, it has 6 O at 1.98 to 2.16 Å, where Zr had 6 O at 2.01 to 2.26 Å.", "At a charge of −1, HSE06 leaves a force of 0.8 eV/Å, net of any in the perfect cell, on an atom, so that state might gain up to some tenths of an eV by relaxing. With self-interaction taken out, the study in r²SCAN traps an electron 0.67 eV from the conduction-band bottom, at a charge of 0. Methods can differ by half an eV or more on such a carrier, even on one structure.", "Another form of this crystal is 4 meV per atom lower, so this one may be unstable to a distortion that this supercell can't hold."]}, "run_times": {"this_property": ["Our DFT code, r²SCAN single point (20 atoms, 32 k-points): 38 s on 4 vCPUs (Intel Xeon).", "Our DFT code, HSE06 single point with band energies (20 atoms, 24 k-points, bands at 3 k-points): 2.1 min on 16 vCPUs (AMD EPYC).", "Our DFT code, r²SCAN single point with band energies (20 atoms, 75 k-points, bands at 4 k-points): 14 s on 16 vCPUs (AMD EPYC).", "Our DFT code, r²SCAN DFPT Γ-point phonons, permittivity and Born charges with their ground state (20 atoms, 32 k-points, further k-points of its own for the field's response): 1.8 min on 16 vCPUs (AMD EPYC).", "Our DFT code, r²SCAN DFPT Γ-point phonons with their ground state (20 atoms, 140 k-points): 4.0 min on 16 vCPUs (AMD EPYC).", "pydefect, finite-size charge corrections, 23 runs: 1 to 3 s each on 4 vCPUs (AMD EPYC), summing to 46 s.", "Its runs, timed or not, include those on the perfect crystal, and the semilocal search for the defect's structures."]}}